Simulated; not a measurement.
{"formula": "NiNb3(PO4)6", "space_group": "P1", "property": "effective masses", "method": {"name": "r²SCAN+U without spin–orbit coupling or phonons, as the bare bands' conductivity masses, averaged over each edge's carriers at 300 K", "program": "The DFT code and BoltzTraP2 26.3.1"}, "notes": ["A carrier's mass is the harmonic mean over directions.", "The distance to the next band is the least at one k-point, among the states within 0.1 eV of the edge.", "A density-of-states mass is that of one band with both spins which would hold as many carriers.", "The moments are held in their order, which a real crystal may have lost at 300 K. Another order, even of nearly the same energy, can halve or double a heavy mass.", "Values are capped at 50 mₑ. A heavier mass is only rough, and the interpolation's noise can make it far too light.", "These masses can depend strongly on the U, and with the same U two codes differed by a quarter in one of our tests. Real carriers in such a crystal may hop as small polarons, which are left out.", "Coordinates of k are in the reciprocal axes of the conventional cell.", "The remaining notes are on the crystal's structure and ground state.", "In our tests on oxides, the gap in r²SCAN with a U missed measured ones by 0.5 eV on average, and was about as often too wide as too narrow.", "r²SCAN+U can choose the wrong magnetic order, or give one to a crystal that really has none.", "With a U, an order of the d orbitals can distort a crystal far more than it really does."], "caution": "Some of these results are doubtful; see the notes after them.", "structure": {"cell": {"a": 8.495, "b": 8.541, "c": 8.846, "alpha": 61.44, "beta": 89.73, "gamma": 60.43}, "sites": [["Ni", "1a", 0, 0, 0], ["Nb", "1a", 0.2113, 0.5693, 0.645], ["Nb", "1a", 0.4933, 0.0089, 0.4874], ["Nb", "1a", 0.7068, 0.5782, 0.1316], ["P", "1a", 0.1033, 0.0702, 0.2999], ["P", "1a", 0.3087, 0.07, 0.8205], ["P", "1a", 0.373, 0.5144, 0.3063], ["P", "1a", 0.6125, 0.5014, 0.8136], ["P", "1a", 0.8243, 0.8029, 0.3036], ["P", "1a", 0.8824, 0.8064, 0.8145], ["O", "1a", 0.0707, 0.669, 0.7883], ["O", "1a", 0.1199, 0.0479, 0.1401], ["O", "1a", 0.1361, 0.8725, 0.4735], ["O", "1a", 0.1486, 0.0383, 0.8392], ["O", "1a", 0.1965, 0.682, 0.1516], ["O", "1a", 0.2575, 0.2845, 0.7946], ["O", "1a", 0.2603, 0.1006, 0.337], ["O", "1a", 0.3512, 0.4968, 0.4858], ["O", "1a", 0.3524, 0.0823, 0.6469], ["O", "1a", 0.4413, 0.2932, 0.3397], ["O", "1a", 0.4446, 0.4808, 0.7864], ["O", "1a", 0.4932, 0.8901, 0.9791], ["O", "1a", 0.5435, 0.5367, 0.2787], ["O", "1a", 0.5571, 0.7171, 0.6418], ["O", "1a", 0.5988, 0.5355, 0.9715], ["O", "1a", 0.6358, 0.9267, 0.3354], ["O", "1a", 0.7238, 0.9265, 0.6409], ["O", "1a", 0.7997, 0.323, 0.8406], ["O", "1a", 0.8134, 0.6493, 0.2657], ["O", "1a", 0.8418, 0.9718, 0.1501], ["O", "1a", 0.8549, 0.6417, 0.9682], ["O", "1a", 0.8743, 0.9679, 0.8453], ["O", "1a", 0.913, 0.2703, 0.2651], ["O", "1a", 0.9825, 0.659, 0.4823]], "relaxed_in": "r²SCAN+U (U = 2.4 eV on Ni)", "starting_structure": "a calculated one from the Materials Project"}, "values": {"electron_mass_mₑ": 2.4, "electron_masses_by_direction_mₑ": {"at 5° from c": 1.4, "at 5° from a": 1.8, "normal to the ac plane": "over 50"}, "electron_density_of_states_mass_mₑ": 2.3, "effective_density_of_conduction_states_at_300_K_per_cm3": 8.9e+19, "conduction_bottom_at": "near k = (0, 0.36, 0)", "distance_to_the_next_conduction_band_of_its_spin_eV": 2.56, "distance_to_the_conduction_bottom_of_the_other_spin_eV": 2.34, "hole_mass_mₑ": 6.3, "hole_masses_by_direction_mₑ": {"at 6° from the normal to the ac plane": 3.3, "at 4° from c": 8.3, "at 5° from a": 18}, "hole_density_of_states_mass_mₑ": 6.1, "effective_density_of_valence_states_at_300_K_per_cm3": 3.8e+20, "valence_top_at": "near k = (0.22, −0.19, 0.01)", "distance_to_the_next_valence_band_of_its_spin_eV": 0.23, "distance_to_the_valence_top_of_the_other_spin_eV": 0.29}, "ground_state": {"method": "r²SCAN+U", "program": "dft", "energy_above_hull_meV_per_atom": 12, "magnetic_order": "ferromagnetic", "kind_of_order_is_decided_in_this_method": false}, "notes_on_the_results": {"notes": ["Electrons, whose edge lies at a point near k = (0, 0.36, 0): 1.45 mₑ at 5° from c, 1.77 at 5° from a and 260 normal to the ac plane, with a harmonic mean of 2.39. Their density-of-states mass, that of one band with both spins which would hold as many carriers as all their valleys do, is 2.32 mₑ. At the edge's own wavevector, the next band of its spin lies 2.69 eV higher. Among the states within 0.1 eV of the edge, that vertical distance falls to about 2.56 eV. The other spin's edge lies about 2.34 eV higher.", "The valence band comes within 0.02 eV of its top at a point near k = (0, 0.36, 0) too.", "The gap of these bands, 0.51 eV, is well under HSE06's, 2.06, but HSE06 can overstate the gaps of such compounds, so either may be the nearer.", "The real crystal may be a metal, without these band edges.", "The remaining notes are on the crystal's structure and ground state.", "The crystal's relaxation began in space group R3 with 34 atoms in the primitive cell, and didn't keep that symmetry.", "The magnetic order is undecided, since the lowest states are too close to rank with confidence. The spins lie 8.5 Å or more apart and hardly couple, so they would be paramagnetic at all but the lowest temperatures."], "on_the_method": {"known_error": "We have no test on magnets or on bands as narrow as its holes', whose masses depend strongly on the functional and the U, and whose real carriers often hop as small polarons."}}, "run_times": {"this_property": ["r²SCAN+U single point with band energies, 6 runs (34 atoms, 108 k-points, spin-polarised): from 78 s (bands at 1 k-point) to 4.5 min (bands at 320 k-points) on 16 vCPUs (AMD EPYC), summing to 20 min.", "BoltzTraP2, band interpolation and Boltzmann transport (34 atoms, 8 bands, 594 irreducible k-points): 7 s on 4 vCPUs (AMD EPYC).", "Together these used 5.2 vCPU-hours."]}}